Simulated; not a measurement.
{"formula": "SrPdF4", "space_group": "I4/mcm", "property": "infrared spectrum", "method": {"name": "r²SCAN, from the harmonic vibrations at Γ and the Born charges", "program": "dft", "known_error": "In our tests of r²SCAN on 200 measured infrared and Raman lines of 41 crystals, half of the frequencies were within 1.6% and nine in ten within 7%, soft ones worst, but no intensity was compared with a measurement."}, "notes": ["By symmetry, the optical modes are 2A1g + B1g + 2B2g + 4Eg, seen in Raman spectra alone; 3A2u + 5Eu, seen in infrared spectra alone; and A1u + 2A2g + 3B1u + B2u, seen in neither.", "The lines are at their harmonic, transverse frequencies. Stability away from Γ wasn't calculated. Intensities are areas, averaged over directions and for a mole of the formula as it's written. A relative one has the largest as 100, and is null where symmetry forbids the line. Brackets give the direction of the field that is absorbed. Only the main shares of the kinetic energy are given. A line with no motion named may still stretch bonds.", "The remaining notes are on the crystal's structure and ground state.", "In our tests on compounds of Rh, Ir, Pd, Pt or Au with oxygen or a halogen, the gap in r²SCAN was typically 30 to 50% narrower than HSE06's, which may itself be too wide."], "caution": "Some of these results are doubtful; see the notes after them.", "values": {"infrared_active_lines": 8, "strongest_line_cm-1": 477, "its_intensity_km_per_mol": 389, "total_intensity_km_per_mol": 1246, "highest_polar_longitudinal_frequency_cm-1": 561, "lines": [{"frequency_cm-1": 91, "symmetry": "A2g", "relative_intensity": null, "raman_active": false, "kinetic_energy": "Sr 86%"}, {"frequency_cm-1": 102, "symmetry": "B1u", "relative_intensity": null, "raman_active": false, "kinetic_energy": "Pd 64%, F 36%", "motion": "shifts PdF₄ groups"}, {"frequency_cm-1": 107, "symmetry": "Eu (⊥ c)", "relative_intensity": 9, "raman_active": false, "kinetic_energy": "Pd 63%, F 29%", "motion": "shifts PdF₄ groups"}, {"frequency_cm-1": 108, "symmetry": "Eg", "relative_intensity": null, "raman_active": true, "kinetic_energy": "F 94%", "motion": "turns PdF₄ groups"}, {"frequency_cm-1": 141, "symmetry": "Eu (⊥ c)", "relative_intensity": 17, "raman_active": false, "kinetic_energy": "Sr 49%, Pd 49%"}, {"frequency_cm-1": 168, "symmetry": "A2u (∥ c)", "relative_intensity": 30, "raman_active": false, "kinetic_energy": "Sr 67%, Pd 17%, F 16%"}, {"frequency_cm-1": 170, "symmetry": "Eg", "relative_intensity": null, "raman_active": true, "kinetic_energy": "Sr 89%"}, {"frequency_cm-1": 197, "symmetry": "B1g", "relative_intensity": null, "raman_active": true, "kinetic_energy": "F 100%", "motion": "turns PdF₄ groups"}, {"frequency_cm-1": 203, "symmetry": "B2g", "relative_intensity": null, "raman_active": true, "kinetic_energy": "F 100%", "motion": "bends PdF₄ groups"}, {"frequency_cm-1": 218, "symmetry": "A2u (∥ c)", "relative_intensity": 1, "raman_active": false, "kinetic_energy": "F 86%", "motion": "bends PdF₄ groups"}, {"frequency_cm-1": 219, "symmetry": "Eg", "relative_intensity": null, "raman_active": true, "kinetic_energy": "F 95%", "motion": "turns PdF₄ groups"}, {"frequency_cm-1": 223, "symmetry": "A1g", "relative_intensity": null, "raman_active": true, "kinetic_energy": "F 100%", "motion": "bends PdF₄ groups"}, {"frequency_cm-1": 228, "symmetry": "Eu (⊥ c)", "relative_intensity": 6, "raman_active": false, "kinetic_energy": "F 87%", "motion": "bends PdF₄ groups"}, {"frequency_cm-1": 238, "symmetry": "A2g", "relative_intensity": null, "raman_active": false, "kinetic_energy": "F 86%", "motion": "turns PdF₄ groups"}, {"frequency_cm-1": 245, "symmetry": "B2u", "relative_intensity": null, "raman_active": false, "kinetic_energy": "F 100%", "motion": "bends PdF₄ groups"}, {"frequency_cm-1": 256, "symmetry": "B1u", "relative_intensity": null, "raman_active": false, "kinetic_energy": "F 92%", "motion": "bends PdF₄ groups"}, {"frequency_cm-1": 288, "symmetry": "Eu (⊥ c)", "relative_intensity": 63, "raman_active": false, "kinetic_energy": "F 82%", "motion": "bends PdF₄ groups"}, {"frequency_cm-1": 315, "symmetry": "A1u", "relative_intensity": null, "raman_active": false, "kinetic_energy": "F 100%", "motion": "bends PdF₄ groups"}, {"frequency_cm-1": 437, "symmetry": "Eg", "relative_intensity": null, "raman_active": true, "kinetic_energy": "F 100%", "motion": "stretches Pd–F antisymmetrically"}, {"frequency_cm-1": 477, "symmetry": "A2u (∥ c)", "relative_intensity": 100, "raman_active": false, "kinetic_energy": "F 70%, Pd 30%", "motion": "stretches Pd–F antisymmetrically"}, {"frequency_cm-1": 478, "symmetry": "B1u", "relative_intensity": null, "raman_active": false, "kinetic_energy": "F 72%, Pd 28%", "motion": "stretches Pd–F antisymmetrically"}, {"frequency_cm-1": 480, "symmetry": "Eu (⊥ c)", "relative_intensity": 94, "raman_active": false, "kinetic_energy": "F 72%, Pd 28%", "motion": "stretches Pd–F antisymmetrically"}, {"frequency_cm-1": 509, "symmetry": "A1g", "relative_intensity": null, "raman_active": true, "kinetic_energy": "F 100%", "motion": "stretches Pd–F symmetrically"}, {"frequency_cm-1": 510, "symmetry": "B2g", "relative_intensity": null, "raman_active": true, "kinetic_energy": "F 100%", "motion": "stretches Pd–F symmetrically"}]}, "structure": {"cell": {"a": 5.826, "c": 10.68}, "sites": [["Sr", "4a", 0, 0, 0.25], ["Pd", "4d", 0, 0.5, 0], ["F", "16l", 0.1699, 0.6699, 0.1318]], "relaxed_in": "r²SCAN", "starting_structure": "a calculated one from the Materials Project"}, "ground_state": {"method": "r²SCAN", "program": "dft", "energy_above_hull_meV_per_atom": 0, "magnetic_order": "none"}, "notes_on_the_results": {"notes": ["The second strongest line, at 480 cm⁻¹, is 94% as strong as the strongest, so a small error could make them change places.", "The Born charges, as means over directions and each element's atoms, are 2.63 for Sr, 1.79 for Pd and −1.10 for F."]}, "run_times": {"this_property": ["r²SCAN DFPT Γ-point phonons, permittivity and Born charges with their ground state (12 atoms, 75 k-points, 75-point k-mesh for the density and further k-points of its own for the field's response): 20 s on 16 vCPUs (AMD EPYC)."]}}